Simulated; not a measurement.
{"formula": "HfH2Po", "space_group": "R3m", "property": "effective masses", "method": {"name": "r²SCAN without spin–orbit coupling or phonons, as the bare bands' conductivity masses, averaged over each edge's carriers at 300 K", "program": "The DFT code and BoltzTraP2 26.3.1"}, "notes": ["A carrier's mass is the harmonic mean over directions.", "The distance to the next band is the least at one k-point, among the states within 0.1 eV of the edge.", "Spin–orbit coupling on its heavy atoms can change the masses markedly.", "Coordinates of k are in the reciprocal axes of the conventional cell.", "The remaining notes are on the crystal's structure and ground state.", "Nearly all the compounds of Po from which the hull is built are copies of like elements' compounds, so a missing competing phase is likelier than usual.", "The ground state's two gaps alone don't show whether spin–orbit coupling has inverted the bands.", "Without spin–orbit coupling, the gap in r²SCAN of a compound of Pb, Bi or Po can be far wider than the real one, as it is in PbTe and Bi₂Te₃.", "With spin–orbit coupling a gap in r²SCAN is usually too narrow, unless the bands are inverted, so it needn't be nearer the real one than the gap without."], "caution": "Some of these results are doubtful; see the notes after them.", "structure": {"cell": {"a": 3.621, "c": 15.537}, "sites": [["Hf", "3a", 0, 0, 0], ["H", "3a", 0, 0, 0.3202], ["H", "3a", 0, 0, 0.6229], ["Po", "3a", 0, 0, 0.8011]], "relaxed_in": "r²SCAN", "starting_structure": "a guess, made by putting other elements into another crystal's structure, with its cell estimated from like compounds, by learned potentials and a fit to DFT's volumes"}, "values": {"electron_mass_mₑ": 0.32, "electron_masses_by_direction_mₑ": {"in the ab plane": 0.32, "along c": 0.31}, "electron_density_of_states_mass_mₑ": 1.2, "effective_density_of_conduction_states_at_300_K_per_cm3": 3.2e+19, "conduction_bottom_at": "near k = (0.13, 0.13, 1.5)", "distance_to_the_next_conduction_band_eV": 0.94, "hole_mass_mₑ": 0.26, "hole_masses_by_direction_mₑ": {"in the ab plane": 0.2, "along c": 0.65}, "hole_density_of_states_mass_mₑ": 1.4, "effective_density_of_valence_states_at_300_K_per_cm3": 4.2e+19, "valence_top_at": "near k = (0.06, 0.03, 1.42)", "distance_to_the_next_valence_band_eV": 0.59}, "ground_state": {"method": "r²SCAN", "program": "dft", "energy_above_hull_meV_per_atom": 43, "magnetic_order": "none"}, "notes_on_the_results": {"notes": ["Spin–orbit coupling may invert these bands, which would make these masses false."], "on_the_method": {"known_error": "Spin–orbit coupling takes much of this crystal's gap, so these masses can be far off, which our tests don't cover."}}, "run_times": {"this_property": ["r²SCAN single point with band energies, 6 runs (4 atoms, 392 k-points): from 6 s (bands at 2 k-points) to 30 s (bands at 320 k-points) on 4 vCPUs (Intel Xeon), summing to 1.8 min.", "BoltzTraP2, band interpolation and Boltzmann transport (4 atoms, 3 bands, 618 irreducible k-points): 14 s on 4 vCPUs (AMD EPYC).", "Together these used 8.2 vCPU-minutes."]}}